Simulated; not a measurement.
{"formula": "BaIn(BF4)F2", "space_group": "P1", "property": "electric field gradients and quadrupole couplings", "method": {"name": "r²SCAN", "program": "dft", "known_error": "In our tests on 74 crystals, 83 quadrupole couplings of various elements lay typically 10% from the measured ones, and within 25% four times in five, though small ones can be far off."}, "notes": ["The gradients are for atoms at rest. Vzz is the tensor's principal value of largest size. A coupling is the size of eQVzz/h, for the isotope's tabulated quadrupole moment Q (Stone, IAEA, INDC(NDS)-0833, 2021). A site's number counts its element's sites in the structure's order.", "Spin–orbit coupling is left out, which can move the gradients at and beside In. In our tests it moved some heavy elements' by next to nothing, and Bi's in Bi₂Se₃ by over half.", "The remaining notes are on the crystal's structure and ground state.", "The gap of a halide in r²SCAN is typically 25 to 35% too narrow, by our tests."], "caution": "The crystal's structure or ground state is in some doubt; see the notes after the results.", "values": {"sites": {"Ba": {"Vzz_1e21_V_per_m2": 10.8, "asymmetry": 0.37, "isotope": "137Ba", "quadrupole_coupling_size_MHz": 61.8, "highest_NQR_line_MHz": 31.6}, "In": {"Vzz_1e21_V_per_m2": -14.5, "asymmetry": 0.78, "Vzz_axis": "at 36° to its shortest bond (to F)", "isotope": "115In", "quadrupole_coupling_size_MHz": 270, "highest_NQR_line_MHz": 42.7}, "B": {"Vzz_1e21_V_per_m2": -0.23, "asymmetry": 0.46, "isotope": "11B", "quadrupole_coupling_size_MHz": 0.223, "highest_NQR_line_MHz": 0.116}, "F1": {"Vzz_1e21_V_per_m2": 2.98, "asymmetry": 0.58}, "F2": {"Vzz_1e21_V_per_m2": 14.8, "asymmetry": 0.07}, "F3": {"Vzz_1e21_V_per_m2": 13.8, "asymmetry": 0.11}, "F4": {"Vzz_1e21_V_per_m2": 14.5, "asymmetry": 0.09}, "F5": {"Vzz_1e21_V_per_m2": 3.28, "asymmetry": 0.53}, "F6": {"Vzz_1e21_V_per_m2": 13.6, "asymmetry": 0.14}}}, "structure": {"cell": {"a": 4.511, "b": 4.8, "c": 7.401, "alpha": 70.74, "beta": 73.52, "gamma": 90.17}, "sites": [["Ba", "1a", 0, 0, 0], ["In", "1a", 0.63, 0.7345, 0.6176], ["B", "1a", 0.2752, 0.3627, 0.2911], ["F", "1a", 0.1318, 0.5813, 0.8339], ["F", "1a", 0.2669, 0.202, 0.4864], ["F", "1a", 0.3943, 0.6591, 0.2364], ["F", "1a", 0.4608, 0.2396, 0.1544], ["F", "1a", 0.589, 1.0221, 0.8134], ["F", "1a", 0.9752, 0.361, 0.2693]], "relaxed_in": "r²SCAN", "starting_structure": "a calculated one from the Alexandria database"}, "ground_state": {"method": "r²SCAN", "program": "dft", "energy_above_hull_meV_per_atom": 52, "magnetic_order": "none"}, "notes_on_the_results": {"notes": ["By Löwdin's projections, In's p orbital along the axis of Vzz holds 0.33 electrons, and the two across it 0.17 each on average. These counts move charge from anions to cations, so they compare only between sites with like neighbours, and to about 0.03 electron. In our tests an imbalance of under 0.2 electron followed the gradient poorly.", "The remaining notes are on the crystal's structure and ground state.", "The crystal's relaxation moved far from the starting structure."]}, "run_times": {"this_property": ["r²SCAN single point with electric field gradients (9 atoms, 280 k-points): 10 s on 16 vCPUs (AMD EPYC).", "r²SCAN single point (9 atoms, 280 k-points): 18 s on 16 vCPUs (AMD EPYC).", "Together these used 7.5 vCPU-minutes."]}}